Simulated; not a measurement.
{"formula": "Sc5Pt4Au", "space_group": "P4/mmm", "property": "optical response and colour of a metal", "method": {"name": "r²SCAN", "program": "dft", "known_error": "In our tests on 21 metals, its reflectance near 633 nm missed the measured one by 4 percentage points in the median, but by 19 to 28 in copper, TiN and AuAl₂, and in an earlier test by 38 in VN."}, "notes": ["The spectrum is that of independent particles, without local fields or spin–orbit coupling. The free electrons' damping isn't calculated, but taken as 0.1 eV. The transitions between bands are smeared by 0.1 eV, and their lifetimes, which would smooth peaks and dips, are left out.", "A reflectance is a flat surface's at normal incidence, and the colour is that of its mirror reflection in daylight. They and ε are means over polarisations. The film is free-standing and has that mean ε, and the sunlight is AM1.5G. The sphere is far smaller than the wavelength, and a value for a range is a mean over photon energy. The dip is the lowest clear local minimum from 390 to 750 nm, and its place is only rough.", "The lowest plasmon is taken as the first energy at which ε₁ rises through zero with an ε₂ under 2, or under 5 if that zero is sharp. The strongest peak of energy loss can lie far higher. Over 8 eV ε₁ often grazes zero, so the plasmon can be many eV wide, and another zero could have counted. Its energy hasn't been tested against measurement."], "values": {"unscreened_plasma_energy_of_free_electrons_eV": 6.26, "least_unscreened_plasma_energy_over_polarisations_eV": 4.82, "polarisation_of_plasmon_and_onset": "across c", "lowest_plasmon_eV": 12.0, "interband_onset_eV": null, "reflectance_percent": {"450 nm": 16, "550 nm": 46, "633 nm": 63, "650 nm": 65}, "permittivity_at_633_nm": {"ε1": -6.2, "ε2": 5.8}, "dip_in_reflectance": {"wavelength_nm": 440, "reflectance_percent": 15}, "interband_ε2": {"0.5 eV": 47, "0.75 eV": 14, "1 eV": 9.8, "1.25 eV": 8.9, "1.5 eV": 7.2, "2 eV": 5.2, "3 eV": 3.2, "5 eV": 17}, "plasmonic_quality_−ε1/ε2_at_633_nm": 1.1, "colour_CIELAB": {"L*": 74, "a*": 4, "b*": 39, "C*": 39}, "sunlight_absorbed_by_an_opaque_piece_percent": 35, "daylight_through_a_10_nm_film_percent": 59, "width_of_hyperbolic_range_eV": 0.0, "absorption_of_a_small_sphere_in_water_um2_per_um3": {"400 to 700 nm": 32, "700 to 1350 nm": 5.2}, "mean_interband_ε2_from_800_to_2500_nm": 13}, "structure": {"cell": {"a": 3.309, "c": 16.473}, "sites": [["Sc", "1a", 0, 0, 0], ["Sc", "2g", 0, 0, 0.196], ["Sc", "2g", 0, 0, 0.3928], ["Pt", "2h", 0.5, 0.5, 0.0979], ["Pt", "2h", 0.5, 0.5, 0.2948], ["Au", "1d", 0.5, 0.5, 0.5]], "relaxed_in": "r²SCAN", "starting_structure": "a calculated one from the Alexandria database"}, "ground_state": {"method": "r²SCAN", "program": "dft", "energy_above_hull_meV_per_atom": 12, "magnetic_order": "none"}, "notes_on_the_results": {"notes": ["The free electrons' plasma energy is 6.26 eV (6.9 across c and 4.8 along c). The plasmon is given for light polarised across c, where the crystal conducts best. That polarisation's ε₁ first rises through zero at 2.54 eV, but with an ε₂ of 3.9 that is too damped to count as a plasmon. With such a loss a zero counts only if its width is under a fifth of its energy, and this one's width is 1.08 eV. The lowest zero that is sharp, or has little loss, is the plasmon at 12.00 eV. By axis, the lowest plasmons are: none under 8 eV (a zero at 2.54 eV is too damped) across c and 2.63 eV along c.", "Up to 8 eV, the mean ε₂ of the transitions between bands has a local peak of 19 at 4.8 eV. For light polarised across c, the ε₂ of the transitions between bands is already over 1 at 0.3 eV, the lowest energy that is looked at, so no onset is given. A clear window, in which it stays under 1 just above the plasmon, is looked for only where the plasmon lies under 5 eV.", "At 633 nm, depending on the polarisation, it reflects 62% across c and 65% along c, a contrast of 2 points by the unrounded values.", "Between 0.5 and 5 eV, a small sphere of it in water absorbs with its most prominent peak at 2.26 eV, where its cross-section for each volume is 49 μm² per μm³ and ε is −2.3 + 4.6i for the polarisation that absorbs most. The sphere's plasmon needs ε₁ near −3.5 and a small ε₂.", "From 2.54 eV to 2.62 eV, ε₁ is negative for one polarisation and positive for another. But to count as hyperbolic it has to be larger in size than ε₂ in both, and no such range is 0.05 eV wide. Within that stretch it comes nearest at 2.59 eV, where ε is 0.38 + 3.8i across c and −0.45 + 3.4i along c."]}, "run_times": {"this_property": ["r²SCAN single point with independent-particle optics (10 atoms, 324 k-points, 162-point k-mesh for the optics, 179 bands, k·p interpolation between the k-points): 1.8 min on 4 vCPUs (AMD EPYC)."]}}